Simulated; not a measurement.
{"formula": "TaRuRhCu", "space_group": "F-43m", "property": "Mössbauer parameters", "of": {"nucleus": "99Ru"}, "method": {"name": "r²SCAN", "program": "dft", "known_error": "In our tests its isomer shifts missed 11 measured ones by 0.06 mm/s on average, of a range of 1.9."}, "notes": ["The parameters are for atoms at rest. Velocities are for the γ ray of 89.4 keV.", "The isomer shift is against Ru metal, from the density at the nucleus by a straight line that is fitted to the measured shifts of 11 sites. Four of those are complex ions, which we calculated in salts of our own choice.", "The values leave out spin–orbit coupling."], "values": {"sites": {"Ru": {"isomer_shift_mm_per_s": -0.25, "quadrupole_coupling_mm_per_s": 0}}}, "structure": {"cell": {"a": 6.1}, "sites": [["Ta", "4a", 0, 0, 0], ["Ru", "4c", 0.25, 0.25, 0.25], ["Rh", "4d", 0.75, 0.75, 0.75], ["Cu", "4b", 0.5, 0.5, 0.5]], "relaxed_in": "r²SCAN", "starting_structure": "a calculated one from the Alexandria database"}, "ground_state": {"method": "r²SCAN", "program": "dft", "energy_above_hull_meV_per_atom": 78, "magnetic_order": "none"}, "notes_on_the_results": {"notes": ["By Löwdin's projections, Ru's d orbitals hold 7.49 electrons. These counts move charge from anions to cations, so they compare only between sites with like neighbours, and to about 0.03 electron."]}, "run_times": {"this_property": ["r²SCAN single point with electric field gradients, 2 runs (4 atoms): 41 s (19×19×19 k-mesh) and 74 s (26×26×26 k-mesh) on 4 vCPUs (Intel Xeon).", "r²SCAN single point (4 atoms, 16×16×16 k-mesh): 28 s on 4 vCPUs (Intel Xeon).", "Together these used 9.5 vCPU-minutes."]}}